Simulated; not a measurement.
{"formula": "InGa2Te4", "space_group": "P-42m", "property": "optical response and colour of a metal", "method": {"name": "r²SCAN+rVV10", "program": "dft", "known_error": "In our tests on 21 metals, its reflectance near 633 nm missed the measured one by 4 percentage points in the median, but by 19 to 28 in copper, TiN and AuAl₂, and in an earlier test by 38 in VN."}, "notes": ["The spectrum is that of independent particles, without local fields or spin–orbit coupling. The free electrons' damping isn't calculated, but taken as 0.1 eV. The transitions between bands are smeared by 0.1 eV, and their lifetimes, which would smooth peaks and dips, are left out.", "A reflectance is a flat surface's at normal incidence, and the colour is that of its mirror reflection in daylight. They and ε are means over polarisations. The film is free-standing and has that mean ε, and the sunlight is AM1.5G. The sphere is far smaller than the wavelength, and a value for a range is a mean over photon energy.", "The lowest plasmon is taken as the first energy at which ε₁ rises through zero with an ε₂ under 2, or under 5 if that zero is sharp. The strongest peak of energy loss can lie far higher."], "values": {"unscreened_plasma_energy_of_free_electrons_eV": 3.17, "least_unscreened_plasma_energy_over_polarisations_eV": 2.25, "polarisation_of_plasmon_and_onset": "across c", "lowest_plasmon_eV": 1.08, "interband_onset_eV": null, "width_of_clear_window_above_plasmon_eV": 0.02, "reflectance_percent": {"450 nm": 35, "550 nm": 31, "633 nm": 27, "650 nm": 26}, "permittivity_at_633_nm": {"ε1": 9.7, "ε2": 2.1}, "interband_ε2": {"0.5 eV": 3.2, "0.75 eV": 7.5, "1 eV": 1.3, "1.25 eV": 4.2, "1.5 eV": 2.1, "2 eV": 2.4, "3 eV": 9.2, "5 eV": 12}, "colour_CIELAB": {"L*": 62, "a*": -3, "b*": -5, "C*": 6}, "sunlight_absorbed_by_an_opaque_piece_percent": 67, "daylight_through_a_10_nm_film_percent": 54, "width_of_hyperbolic_range_eV": 0.0, "absorption_of_a_small_sphere_in_water_um2_per_um3": {"400 to 700 nm": 6.7, "700 to 1350 nm": 9.6}, "mean_interband_ε2_from_800_to_2500_nm": 3.8}, "structure": {"cell": {"a": 6.316, "c": 5.765}, "sites": [["In", "1a", 0, 0, 0], ["Ga", "2f", 0.5, 0, 0.5], ["Te", "4n", 0.2747, 0.2747, 0.2402]], "relaxed_in": "r²SCAN+rVV10", "starting_structure": "a calculated one from the Alexandria database"}, "ground_state": {"method": "r²SCAN+rVV10", "program": "dft", "energy_above_hull_meV_per_atom": 104, "magnetic_order": "none"}, "notes_on_the_results": {"notes": ["The free electrons' plasma energy is 3.17 eV (3.5 across c and 2.2 along c). The plasmon is given for light polarised across c, where the crystal conducts best. With the transitions between bands, the lowest plasmon lies at 1.08 eV, where that polarisation's ε₁ rises through zero and ε₂, with the free electrons' part, is 1.9. By axis, the lowest plasmons are: 1.08 eV across c and 0.98 eV (a zero at 0.55 eV is too damped) along c.", "Up to 8 eV, the mean ε₂ of the transitions between bands has local peaks of 7.6 at 0.7 eV, 5.7 at 1.3 eV, 13 at 3.8 eV and 13 at 4.7 eV. For light polarised across c, the ε₂ of the transitions between bands is already over 1 at 0.3 eV, the lowest energy that is looked at, so no onset is given. It stays under 1 from the plasmon up to 1.10 eV, which is a clear window of 0.02 eV, less than the transitions are smeared by.", "At 633 nm, depending on the polarisation, it reflects 26% across c and 30% along c, a contrast of 4 points.", "Between 0.5 and 5 eV, a small sphere of it in water absorbs with its most prominent peak at 1.01 eV, where its cross-section for each volume is 30 μm² per μm³ and ε is −3.1 + 2.5i for the polarisation that absorbs most. By 5 eV that cross-section has risen further, to 42. The sphere's plasmon needs ε₁ near −3.5 and a small ε₂.", "From 4.80 eV to 5.57 eV, ε₁ is negative for one polarisation and positive for another, and that is the widest of several such stretches. But to count as hyperbolic it has to be larger in size than ε₂ in both, and no such range is 0.05 eV wide. Within that stretch it comes nearest at 5.44 eV, where ε is −4.0 + 9.7i across c and 1.9 + 9.8i along c."]}, "run_times": {"this_property": ["r²SCAN+rVV10 single point with independent-particle optics (7 atoms, 250 k-points, 116 bands, k·p interpolation between the k-points): 2.5 min on 4 vCPUs (Intel Xeon)."]}}